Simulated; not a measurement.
{"formula": "Cs2U3Se8", "space_group": "C2/m", "property": "refractive index and optical absorption", "method": {"name": "r²SCAN+rVV10 by independent particles, moved to HSE06's gap, without excitons, local fields, phonons or spin–orbit coupling", "program": "dft"}, "notes": ["Coordinates of k are in the reciprocal axes of the conventional cell.", "The remaining notes are on the crystal's structure and ground state.", "A partly filled 5f shell has several states in r²SCAN, and a calculation can end in one that is up to 0.1 eV per atom above the lowest, with another gap and another ranking of the magnetic orders.", "The ground state's moments on uranium are the spins alone, without the orbital moments that spin–orbit coupling brings. The real moments on uranium, and their order, may be quite different, or they may vanish.", "r²SCAN puts the filled 5f levels of uranium too high and the empty ones too low, so the real gap may be much wider than r²SCAN's.", "The ground state's two gaps alone don't show whether spin–orbit coupling has inverted the bands.", "r²SCAN+rVV10 can choose the wrong magnetic order, or give one to a crystal that really has none."], "caution": "Some of these results are doubtful; see the notes after them.", "values": {"refractive_index_at_589_nm": null, "onset_of_direct_absorption_at_1_per_μm_eV": null}, "structure": {"cell": {"a": 17.098, "b": 8.382, "c": 7.209, "beta": 107.27}, "sites": [["Cs", "4i", 0.2644, 0, 0.8311], ["U", "2a", 0, 0, 0], ["U", "4h", 0, 0.2585, 0.5], ["Se", "4i", 0.0917, 0, 0.3944], ["Se", "4i", 0.3985, 0, 0.5372], ["Se", "8j", 0.0892, 0.2289, 0.887]], "relaxed_in": "r²SCAN+rVV10", "starting_structure": "a calculated one from the Alexandria database"}, "ground_state": {"method": "r²SCAN+rVV10", "program": "dft", "energy_above_hull_meV_per_atom": 63, "magnetic_order": "ferrimagnetic"}, "notes_on_the_results": {"notes": ["The unshifted direct gap is under 0.15 eV. The dipoles grow as one over that gap, and a shift doesn't shrink them, so the absorption near the edge can be far too high. So none of the figures in these notes is given as a value.", "Optical spectrum by independent particles, in the DFT code with r²SCAN+rVV10, without excitons, local fields, phonons or spin–orbit coupling. Every transition is moved up by 0.31 eV, which makes the least direct gap 0.42 eV, as in HSE06. That is also its band gap, to within 0.02 eV.", "The transition across r²SCAN+rVV10's least direct gap, at the zone-boundary point k = (0.5, 0.5, −0.5), is weak: its Kane energy 2|p|²/m is 0.21 eV, as a mean over polarisations. No transition at that point up to 3.0 eV higher has a mean Kane energy of 1 eV. But absorption is strong just above that gap, from transitions at other k-points, so this one doesn't describe the edge, which is given no Kane energy.", "Averaged over polarisations, absorption reaches 1 per μm (10⁴ cm⁻¹) at 0.42 eV, which is 0.01 eV above the band gap of 0.41 eV, and 10 per μm at 0.42 eV. At 589 nm (2.10 eV) it is 8.4 per μm.", "Some polarisation reaches 1 per μm at 0.42 eV, but from 1.17 to 1.35 eV none does, and only at 1.71 eV do they all. So no spread is given. The first polarisation lies along b and the last at 31° from a, 90° apart. In between, the strongest absorption falls back to 0.62 per μm, at 1.28 eV.", "With the ions held, the mean permittivity is 12.94 in the static limit, for a long-wave index of 3.60 and a birefringence of 2.951. At 589 nm the mean refractive index is 2.85 (2.27 along a, 3.07 perpendicular to the ab plane and 3.13 along b), with a birefringence of 0.865. That photon's energy lies above the direct gap, so the index there is the real part of a complex one, and can change fast with the wavelength. The mean index doesn't rise from 656 nm to 486, where it is 2.74 and 2.59, so it has no Abbe number.", "Sunlight (AM1.5G) offers 66.9 mA/cm² above the band gap of 0.41 eV, of which a film 500 nm thick on a mirror, with no reflection at its front, absorbs 52.4. With only the radiative loss of a perfect absorber with that gap, the film's efficiency would be 7.5%.", "The shift exceeds the gap that it corrects, so the strength of the absorption near the edge is uncertain. In a magnet one shift for all transitions is crude, and those within an ion's own shell, which colour many such crystals, are missing. With uranium, spin–orbit coupling could lower the edge by anything from almost nothing to about 1.2 eV, and no value from this spectrum is corrected for that. If p, d or f levels of uranium form a band edge, spin–orbit coupling mixes them, which can brighten a weak or forbidden transition, though not one that parity forbids, and can shrink the spread between polarisations. r²SCAN+rVV10 misplaces the f levels of uranium, so the transitions from or to them are unreliable.", "The remaining notes are on the crystal's structure and ground state.", "Against the structure on which the magnetic orders were first compared, the lowest one's relaxation shifts atoms by up to 0.09 Å."], "on_the_method": {"known_error": "Our tests don't cover a spectrum that fails its checks."}}, "run_times": {"this_property": ["HSE06 single point with band energies, 2 runs (13 atoms, 16 k-points, spin-polarised): 14 min (bands at 8 k-points) and 15 min (bands at 4 k-points) on 16 vCPUs (Intel Xeon).", "PBEsol+U single point, 4 runs (13 atoms, 6 k-points, spin-polarised): 23 s to 4.5 min each on 4 vCPUs (Intel Xeon), summing to 11 min.", "PBEsol+U search for the lowest filling of the orbitals (13 atoms, 6 k-points, spin-polarised, light settings): 5.6 min on 4 vCPUs (Intel Xeon).", "HSE06 single point with band energies, with its SCF unconverged, 2 runs (13 atoms, 16 k-points, bands at 4 k-points, spin-polarised): 3.9 to 4.0 min each on 16 vCPUs (Intel Xeon).", "r²SCAN+rVV10 single point with independent-particle optics, 2 runs (13 atoms, 80 k-points, spin-polarised): 3.3 min (1 k-point for the optics, 55 empty bands) and 80 min (119 empty bands, k·p interpolation between the k-points) on 16 vCPUs (Intel Xeon).", "Together these used 33 vCPU-hours."]}}